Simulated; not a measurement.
{"formula": "CdO2", "space_group": "Pa-3", "property": "dielectric response", "method": {"name": "r²SCAN perturbation theory, at 0 K", "program": "dft", "known_error": "In our tests against measurements, in r²SCAN, electronic permittivities of main-group and closed-shell compounds were typically 4% too high (65 crystals), and static ones under 20 were 4% off (85, mostly measured at room temperature)."}, "notes": ["The indices and the reflectance, at normal incidence, hold well below the gap and above the vibrations, and the polarisability is by Clausius and Mossotti's relation.", "Tensors have x along a and y in the plane of a and b, and a Born tensor is that of the atom at its site's listed position, with a row for each direction of the field.", "The listed frequencies are harmonic, at Γ and transverse, with each degenerate set given once. Stability away from Γ wasn't calculated.", "The remaining notes are on the crystal's structure and ground state.", "The gap of an oxide of Zn, Cd, In or tetravalent Sn in r²SCAN is often half the real one."], "structure": {"cell": {"a": 5.314}, "sites": [["Cd", "4a", 0, 0, 0], ["O", "8c", 0.4193, 0.4193, 0.4193]], "relaxed_in": "r²SCAN", "starting_structure": "a calculated one from the Materials Project"}, "values": {"static_permittivity": 9.21, "electronic_permittivity": 3.9, "ionic_permittivity": 5.31, "refractive_index": 1.97, "principal_refractive_indices": [1.974, 1.974, 1.974], "birefringence": 0.0, "reflectance_below_the_gap": 0.107, "electronic_polarisability_Å3_per_formula_unit": 4.4, "static_permittivity_tensor": [[9.21, 0, 0], [0, 9.21, 0], [0, 0, 9.21]], "electronic_permittivity_tensor": [[3.9, 0, 0], [0, 3.9, 0], [0, 0, 3.9]], "born_charges_e": [{"site": "Cd", "mean": 2.41, "tensor": [[2.41, 0.07, -0.07], [-0.07, 2.41, 0.07], [0.07, -0.07, 2.41]]}, {"site": "O", "mean": -1.2, "tensor": [[-1.2, 0.11, 0.13], [0.13, -1.2, 0.11], [0.11, 0.13, -1.2]]}], "infrared_active_frequencies_cm-1": [82, 137, 223, 308, 359], "permittivity_that_each_adds": [0.38, 0.25, 3.25, 1.3, 0.14], "other_optical_frequencies_cm-1": [81, 96, 231, 326, 336, 348, 402, 872, 874], "highest_polar_longitudinal_frequency_cm-1": 402}, "ground_state": {"method": "r²SCAN", "program": "dft", "energy_above_hull_meV_per_atom": 177, "magnetic_order": "none"}, "notes_on_the_results": {"notes": ["Of the 5.31 that the ions add to the mean permittivity, 3.25 comes from the vibration at 223 cm⁻¹ (kinetic energy 71% O and 29% Cd) and 1.30 from that at 308 cm⁻¹ (88% O and 12% Cd). The lowest vibration that adds 0.1 or more is at 82 cm⁻¹ (86% Cd and 14% O), and adds 0.38. The polar vibrations' mean frequency, weighted by what each adds and taken over inverse squares, is 189 cm⁻¹.", "The lowest optical vibration's kinetic energy is 89% Cd and 11% O, and the highest one's 100% O.", "The structure's symmetry forbids piezoelectricity."]}, "run_times": {"this_property": ["r²SCAN DFPT Γ-point phonons, permittivity and Born charges with their ground state (12 atoms, 5×5×5 k-mesh, further k-points of its own for the field's response): 95 s on 4 vCPUs (Intel Xeon 6975P-C)."]}}